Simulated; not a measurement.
{"formula": "WO(PO4)", "space_group": "C2/c", "property": "band gap and magnetic moments under pressure", "method": {"name": "r²SCAN+U (U = 3 eV on W), from cells of slightly less and more volume with the shape and atoms relaxed, at 0 K", "program": "dft", "known_error": "In our tests of r²SCAN on nine mostly stiff crystals without moments, the gap's dE/d ln V was on average 1.0 eV from the measured one and its dE/dP 7 meV per GPa, though a soft crystal's error per GPa can be many times that, and those tests say nothing of a magnet's slopes."}, "notes": ["The slopes leave out spin–orbit coupling, which can change them.", "The remaining notes are on the crystal's structure and ground state.", "The gap in r²SCAN+U may be too narrow, but a U on Mo or W can also open a gap in a crystal that is really a metal.", "The magnetic orders were compared without spin–orbit coupling, which is strong on W, and can change which is lowest.", "r²SCAN+U can choose the wrong magnetic order, or give one to a crystal that really has none.", "A U can give moments to a compound with one d electron that really has none, as it does the metal SrVO₃, and VO₂, whose ions really pair."], "caution": "Some of these results are doubtful; see the notes after them.", "values": {"gap_slope_with_pressure_meV_per_GPa": 13.6, "gap_slope_with_log_volume_eV": -0.65, "least_direct_gap_slope_with_log_volume_eV": null, "log_moment_slope_with_log_volume": -0.03, "hydrostatic_bulk_modulus_GPa": 47.7}, "structure": {"cell": {"a": 7.432, "b": 7.314, "c": 7.338, "beta": 120}, "sites": [["W", "4a", 0, 0, 0], ["P", "4e", 0, 0.3824, 0.25], ["O", "4e", 0, 0.9372, 0.25], ["O", "8f", 0.0069, 0.2605, 0.4236], ["O", "8f", 0.1898, 0.4921, 0.8417]], "relaxed_in": "r²SCAN+U (U = 3 eV on W)", "starting_structure": "a calculated one from the Materials Project"}, "ground_state": {"method": "r²SCAN+U", "program": "dft", "energy_above_hull_meV_per_atom": 15, "band_gap_eV": 1.1, "band_gap_with_spin_orbit_eV": 1.1, "magnetic_order": "antiferromagnetic"}, "notes_on_the_results": {"notes": ["With 2% less and more volume (steps of 0.02 in ln V), and the shape and atoms relaxed, in the same magnetic order, the pressure changes by +1.05 and −0.86 GPa, which is a bulk modulus of 47.7 GPa. Each 1% of volume changes a by −0.10%, b by 0.90% and c by 0.07%, and the angles too.", "The r²SCAN+U gap changes by +14 meV when squeezed and by −12 meV when stretched, so dE/d ln V is −0.65 eV and dE/dP is 13.6 meV per GPa.", "The least direct gap changes by 0 meV when squeezed and by +13 meV when stretched. Those make no single slope. The squeezed side alone gives a dE/d ln V of 0.01 eV and the stretched side 0.67, and neither counts as a result.", "The integral of the spin density's size, which is 0.16 μB per atom, changes by +0.05% when squeezed and by −0.08% when stretched, so d ln m/d ln V is −0.03.", "A slope of under 1 eV in the volume is within the method's error, so even its sign is unsure.", "The remaining notes are on the crystal's structure and ground state.", "The crystal's relaxation began in space group P-1 with 14 atoms in the primitive cell, and ended within 0.03 Å of the higher symmetry of space group C2/c.", "The crystal lies 15 meV per atom above another structure of this formula, one from the Materials Project in space group P2_12_12_1."]}, "run_times": {"this_property": ["r²SCAN+U relaxation in a fixed cell, 7 runs (28 atoms, 5×5×5 k-mesh, spin-polarised): from 32 s (5 steps) to 2.0 min (6 steps) on 16 vCPUs, summing to 8.5 min.", "r²SCAN+U single point with band energies, 3 runs (28 atoms, 5×5×5 k-mesh, bands at 56 k-points, spin-polarised): 23 to 50 s each on 16 vCPUs, summing to 2.0 min.", "Together these used 2.8 vCPU-hours."]}}